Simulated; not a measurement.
{"formula": "Rb2YPuO6", "space_group": "Fm-3m", "property": "effective masses", "method": {"name": "r²SCAN without spin–orbit coupling or phonons, as the bare bands' conductivity masses, averaged over each edge's carriers at 300 K", "program": "The DFT code and BoltzTraP2 26.3.1"}, "notes": ["The distance to the next band is the least at one k-point, among the states within 0.1 eV of the edge.", "The masses are averaged over magnetic domains.", "The moments are held in their order, which a real crystal may have lost at 300 K. Another order, even of nearly the same energy, can halve or double a heavy mass.", "In reality an actinide's 5f bands are much changed by spin–orbit coupling and by correlation, which are left out, so the figures for any edge that is made of them are only a rough guide.", "The remaining notes are on the crystal's structure and ground state.", "A partly filled 5f shell has several states in r²SCAN, and a calculation can end in one that is up to 0.1 eV per atom above the lowest, with another gap and another ranking of the magnetic orders.", "r²SCAN puts the filled 5f levels of plutonium too high and the empty ones too low, so the real gap may be much wider than r²SCAN's, as it was by 1.5 to 2 eV in our tests of three dioxides.", "With spin–orbit coupling a gap in r²SCAN is usually too narrow, so it needn't be nearer the real one than the gap without.", "r²SCAN can choose the wrong magnetic order, or give one to a crystal that really has none."], "caution": "Some of these results are doubtful; see the notes after them.", "structure": {"cell": {"a": 8.568}, "sites": [["Rb", "8c", 0.25, 0.25, 0.25], ["Y", "4a", 0, 0, 0], ["Pu", "4b", 0.5, 0.5, 0.5], ["O", "24e", 0.2653, 0, 0]], "relaxed_in": "r²SCAN", "starting_structure": "a calculated one from the Alexandria database"}, "values": {"electron_mass_mₑ": 13, "electron_density_of_states_mass_mₑ": 20, "effective_density_of_conduction_states_at_300_K_per_cm3": 2.3e+21, "distance_to_the_next_conduction_band_of_its_spin_eV": 0.0, "hole_mass_mₑ": 6.7, "hole_density_of_states_mass_mₑ": 31, "effective_density_of_valence_states_at_300_K_per_cm3": 4.4e+21, "distance_to_the_next_valence_band_of_its_spin_eV": 0.0}, "ground_state": {"method": "r²SCAN", "program": "dft", "energy_above_hull_meV_per_atom": 0, "magnetic_order": "antiferromagnetic"}, "notes_on_the_results": {"notes": ["Two bands of one spin meet at the conduction bottom, to within 5 meV.", "The magnetic cell is twice as large as the crystal's primitive cell. That folds the bands, so the next band can be the same one, brought from another wavevector.", "A check of the slopes at some points suggests that the interpolation makes the holes about 8% too heavy.", "The remaining notes are on the crystal's structure and ground state.", "The ground state's moments on plutonium are the spins alone, without the orbital moments that spin–orbit coupling brings. The real moments on plutonium, and their order, may be quite different, or they may vanish."], "on_the_method": {"known_error": "We have no test on magnets or on bands as narrow as its electrons' and holes', whose masses depend strongly on the functional, and whose real carriers often hop as small polarons."}}, "run_times": {"this_property": ["r²SCAN single point with band energies, 7 runs (20 atoms, 108 k-points, spin-polarised): from 20 s (bands at 85 k-points) to 99 s (bands at 320 k-points) on 16 vCPUs, summing to 5.8 min.", "BoltzTraP2, band interpolation and Boltzmann transport (20 atoms, 38 bands, 521 irreducible k-points): 36 s on 4 vCPUs (AMD EPYC).", "Together these used 94 vCPU-minutes."]}}